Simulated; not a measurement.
{"reaction": "[Mo(OH)₄(H₂O)₂] + C₂H₄O₂ ⇌ [Mo(C₂H₃O₂)(OH)₃(H₂O)₂] + H₂O", "what": "Exchange of hydroxide, oxide or water for C₂H₄O₂, to give Mo(IV) with 1 × acetate, at a net charge of 0", "ligand": {"name": "acetate", "as_a_neutral_molecule": "C₂H₄O₂", "SMILES_without_its_movable_protons,_and_with_its_donors_numbered": "[O-:1]C(C)=[O:2]"}, "about": "An equilibrium in water at 25 °C and infinite dilution, of the sort that decides what wet etches, cleans and polishes dissolve and keep in solution. A complex here has one central atom, and is given in its lowest form found, with whatever number of bound waters that has. Ions and ligands are crossed to fill series, so many of these species would really precipitate, polymerise or react further, or form too slowly to be seen, and none of that is considered.", "series": ["Exchange of hydroxide, oxide or water for C₂H₄O₂, to give M(IV) with 1 × acetate, at a net charge of 0", "Exchange of hydroxide, oxide or water for L, with a charge of 0, to give Mo(IV) with 1 × L, at a net charge of 0", "Exchange of hydroxide, oxide or water for C₂H₄O₂, to give Mo(IV) with n × acetate, at a net charge of 0", "Exchange of hydroxide, oxide or water for C₂H₄O₂, to give Mo(IV) with 1 × acetate, at a net charge of q"], "method": {"solvent": "There are two models of the water, both inside a continuum. The fuller one gives each solute 12 explicit outer waters, beyond any that are bound to its centre. The other has no outer waters. The continuum has no hydrogen bonds, and hydrates small or highly charged ions too weakly, so without outer waters a reaction that neutralises charge is often too favourable by many powers of ten.", "structures": "The learned potential OrbMol-v2, with a cheap continuum and corrections from DFT, searched the number of bound waters, the donors, the protons' places, the shape and the conformation. The lowest forms were then relaxed in B3LYP-D4 by PySCF, in C-PCM water with SMD's radii, with def2-SVP on H to F, def2-TZVP on heavier atoms (less the main groups' f functions), and diffuse functions on N, chalcogens and halogens. They were ranked by their free energy in ωB97M-V, the main method, less 8 kJ/mol for each bound water, which is our estimate of its gain from outer waters. The lowest was given outer waters, as were any close second and any likely form with one or two more bound waters, which may last only among outer ones. The lowest of those was then taken, by that method and the potential's vibrations, or by DFT's own where those were in doubt. It's used in every method. The model with no outer waters uses the form from which that cluster was begun, which needn't be its own lowest. Except under its clusters, a species is described below as it is with no outer waters.", "outer_waters": "The learned potential searched about 250 arrangements of the outer waters on that form, and B3LYP-D4 relaxed the whole of the likeliest cluster in which the solute keeps its protons and ligands. Its vibrations are from one-sided differences of DFT's forces, less the potential's estimate of their anharmonic error. A solute X has the chemical potential of X(H₂O)₁₂, less that of (H₂O)₁₂ at a twelfth of the liquid's concentration. One minimum so stands for the liquid's many arrangements. Bound waters may come off as it relaxes, which leaves more than 12 outer ones, and those further ones are subtracted at water's own chemical potential. The solute's conformation isn't searched again among the waters, so it may keep an inner hydrogen bond that they would really open. A free ligand, or an ion with only water's ligands, usually has the mean of two or three independent searches. Any CCSD(T) value with outer waters is ωB97M-V's, plus what CCSD(T) changes in the reaction without them, in which each proton is for this counted as H₃O⁺ less H₂O. There is none if a species has another form among the waters.", "free_energies": "All methods share the terms for nuclear motion: a rigid rotor with B3LYP-D4's unscaled harmonic vibrations, from differences of its forces, with Grimme's free-rotor entropy for modes under about 100 cm⁻¹. Small imaginary wavenumbers, which waters' nearly free turns often give, count as real. The terms include the spin's multiplicity and the symmetry number, which for a complex and its clusters is that of its donors on the nearest ideal polyhedron, halved if it's chiral and its ligand isn't. A linear complex has the whole molecule's, if that is larger. Other forms, conformers and orbital degeneracy aren't counted. Solutes are at 1 mol/L, and water is the pure liquid.", "stand_ins": "So it searched again, with a closed-shell element standing in for the centre, for the outer waters of [Mo(OH)₄(H₂O)₂], and for the outer waters of [Mo(C₂H₃O₂)(OH)₃(H₂O)₂]. DFT relaxed both results with the real element, and the second was taken if it was clearly lower or a new form.", "energies": "Final energies are single points by PySCF, in the def2-TZVPD basis with density fitting, in SMD's continuum of water at 25 °C, with SMD18's radii for Br and I and at least 2 Å for each metal. Elements past Kr have def2's scalar-relativistic core potentials, and there is no other relativity, no spin–orbit coupling and no counterpoise correction. The second continuum is C-PCM, with 1.2 times the van der Waals radii (1.32 Å for H, and at least 2.4 Å for metals) and no surface tensions. The values in a vacuum are on the same structures. There most ions with two or more negative charges don't bind their last electrons, which only the basis holds in. Open shells are unrestricted. Several fillings of the centre's open shell were tried where its levels lie close.", "water": "With outer waters, a water molecule's chemical potential is the step from (H₂O)₁₂ to (H₂O)₁₃, by the means of about 16 searches of each. Without them, it's that of one molecule in the continuum, at 55.34 mol/L.", "properties": "Charges, spins and Wiberg's bond orders are of ωB97M-V's orbitals in SMD, in intrinsic atomic orbitals that are built on the free atoms' Hartree–Fock orbitals. The frontier levels are that calculation's too, where the lowest empty one is often a diffuse state, and the dipole is about the centre of mass.", "tests": "Of 464 species that were searched again with twice the starts, 13 came out over 14 kJ/mol lower with outer waters, which is 2.5 powers of ten in a constant, and 13 as much higher. The largest fall was 25 kJ/mol. Of 925 searches of outer waters on ions that had several, 1 ended over 25 kJ/mol above their middle one, or the lower of two. Such a stray is left out, but wouldn't be noticed in a complex with a ligand, which nearly always has only one. In 189 reactions with no outer waters, ωB97M-V/def2-QZVPPD was 2.9 kJ/mol from the main method on average (4.2% of their free energies' mean size). In 189 reactions with no outer waters, ωB97M-V by Psi4 was 0.9 kJ/mol from the main method on average (1.3% of their free energies' mean size).", "runs": "The runs below include those on rival forms, whose warnings needn't apply to the forms that are used."}, "results": [{"model": "with 12 outer waters", "equation": "[Mo(OH)₄(H₂O)₂] + C₂H₄O₂ ⇌ [Mo(C₂H₃O₂)(OH)₃(H₂O)₂] + H₂O", "known_error": "We found too few measured constants of this sort to check it. As a rough guide, this is the check of our binding constants. Against 553 binding constants that were measured, or follow from measured constants, ωB97M-V's values with 12 outer waters were 2.5 powers of ten off on average (50% of their mean size), with a mean error of +1.8.", "scatter": "Independent searches of one solute's outer waters scatter by about 6 kJ/mol, which here is a standard deviation of about 1.4 in the value.", "log₁₀ K of exchange": {"ωB97M-V": 2.5, "PBE0-D3(BJ)": 2.1, "r²SCAN-D4": 1.7}, "agreement": "The 3 methods agree in sign, and span 0.8, or 32% of ωB97M-V's value. They share the structures and the model of the water, whose errors aren't in that spread."}, {"model": "with no outer waters", "equation": "[Mo(OH)₄(H₂O)₂] + C₂H₄O₂ ⇌ [Mo(C₂H₃O₂)(OH)₃(H₂O)₂] + H₂O", "known_error": "We found too few measured constants of this sort to check it. As a rough guide, this is the check of our binding constants. Against 553 binding constants that were measured, or follow from measured constants, ωB97M-V's values with no outer waters were 9.3 powers of ten off on average (185% of their mean size), with a mean error of +9.3.", "log₁₀ K of exchange": {"ωB97M-V": 5.3, "PBE0-D3(BJ)": 5.9, "r²SCAN-D4": 5.9, "LC-ωPBE-D3(BJ)": 5.7}, "agreement": "The 4 methods agree in sign, and span 0.6, or 11% of ωB97M-V's value. They share the structures and the model of the water, whose errors aren't in that spread.", "in_another_continuum": {"ωB97M-V in C-PCM": 6.0}}], "free_energy's_parts_kJ_per_mol": {"ωB97M-V energy in a vacuum": -89.3, "ωB97M-V SMD solvation": 41.4, "B3LYP-D4 nuclear motion, with spin and symmetry": 17.6, "total with no outer waters": -30.3, "ωB97M-V change to the model with outer waters": 16.3, "total with 12 outer waters": -14.0}, "species": [{"species": "[Mo(OH)₄(H₂O)₂]", "spin": "triplet", "spins_tried": ["triplet", "singlet"], "ωB97M-V_⟨S²⟩": 2.008, "coordination_number": 6, "shape": "distorted octahedral", "opposite_each_other": ["H₂O and OH", "H₂O and OH", "OH and OH"], "bonds_to_the_centre": [{"donor": "OH", "B3LYP-D4_lengths_Å": [1.922, 1.964, 1.965, 2.004], "ωB97M-V_bond_orders": [0.83, 0.73, 0.72, 0.67]}, {"donor": "H₂O", "B3LYP-D4_lengths_Å": [2.243, 2.336], "ωB97M-V_bond_orders": [0.25, 0.21]}], "ωB97M-V_charges_e": {"Mo": 1.69, "OH, on average": -0.5, "H₂O, on average": 0.15}, "ωB97M-V_spin_on_the_centre": 1.86, "most_positive_proton": {"on": "O", "ωB97M-V_charge_e": 0.439, "B3LYP-D4_bond_length_Å": 0.972}, "ωB97M-V_levels_eV": {"highest filled": -8.142, "lowest empty": 0.595}, "ωB97M-V_dipole_D": 12.81, "ωB97M-V_SMD_solvation_energy_kJ_per_mol": -195.0, "B3LYP-D4_zero_point_energy_kJ_per_mol": 265.1, "symmetry_number": 2, "searched": {"relaxations by the learned potential": 660, "constitutions ranked by DFT": 36, "forms that DFT began to relax": 19}, "other_forms": [{"form": "[Mo(OH)₄(H₂O)]", "spin": "triplet", "shape": "trigonal bipyramidal", "donors": {"OH": 4, "H₂O": 1}, "free_energy_above_it_with_no_outer_waters_kJ_per_mol": {"ωB97M-V": -6.7, "PBE0-D3(BJ)": -12.8, "r²SCAN-D4": -6.5, "LC-ωPBE-D3(BJ)": -9.7}}, {"form": "[MoO(OH)₂(H₂O)₂]", "spin": "singlet", "shape": "square pyramidal", "donors": {"H₂O": 2, "OH": 2, "O": 1}, "free_energy_above_it_with_no_outer_waters_kJ_per_mol": {"ωB97M-V": 14.5, "PBE0-D3(BJ)": 26.6, "r²SCAN-D4": 43.4, "LC-ωPBE-D3(BJ)": 31.9}}], "forms_compared_with_outer_waters": {"about": "Each is from its own search, and as DFT left it. Their free energies are by ωB97M-V and the learned potential's vibrations, and are unsure by about 10 kJ/mol. ", "forms": [{"form": "[Mo(OH)₄(H₂O)₂]", "spin": "triplet", "shape": "octahedral", "donors": {"OH": 4, "H₂O": 2}, "free_energy_kJ_per_mol": 0}, {"form": "[Mo(OH)₄(H₂O)]", "spin": "triplet", "shape": "trigonal bipyramidal", "donors": {"OH": 4, "H₂O": 1}, "free_energy_kJ_per_mol": 23}]}, "its_clusters_with_outer_waters": [{"hydrogen_bonds_given_to_the_outer_waters": 7, "hydrogen_bonds_taken_from_them": 7, "ωB97M-V_charge_on_them_e": -0.03, "B3LYP-D4_bonds_to_the_centre_Å": {"OH": [1.901, 1.989, 1.991, 2.037], "H₂O": [2.216, 2.295]}, "ωB97M-V_chemical_potential_less_that_with_no_outer_waters_kJ_per_mol": -21.1}, {"hydrogen_bonds_given_to_the_outer_waters": 7, "hydrogen_bonds_taken_from_them": 6, "ωB97M-V_charge_on_them_e": 0.01, "B3LYP-D4_bonds_to_the_centre_Å": {"OH": [1.936, 1.955, 1.976, 2.065], "H₂O": [2.17, 2.289]}, "ωB97M-V_chemical_potential_less_that_with_no_outer_waters_kJ_per_mol": -24.9}]}, {"species": "C₂H₄O₂", "spin": "singlet", "the_ligands'_movable_protons_are_on": {"carboxyl O": 1}, "most_positive_proton": {"on": "O", "ωB97M-V_charge_e": 0.427, "B3LYP-D4_bond_length_Å": 0.976}, "ωB97M-V_most_negative_donor's_charge_e": -0.61, "ωB97M-V_levels_eV": {"highest filled": -10.77, "lowest empty": 0.988}, "ωB97M-V_dipole_D": 2.73, "ωB97M-V_SMD_solvation_energy_kJ_per_mol": -27.4, "B3LYP-D4_zero_point_energy_kJ_per_mol": 159.4, "symmetry_number": 1, "searched": {"relaxations by the learned potential": 132, "constitutions ranked by DFT": 1, "forms that DFT began to relax": 3}, "its_clusters_with_outer_waters": [{"hydrogen_bonds_given_to_the_outer_waters": 1, "hydrogen_bonds_taken_from_them": 2, "ωB97M-V_charge_on_them_e": 0.03, "ωB97M-V_chemical_potential_less_that_with_no_outer_waters_kJ_per_mol": 9.3}, {"hydrogen_bonds_given_to_the_outer_waters": 1, "hydrogen_bonds_taken_from_them": 3, "ωB97M-V_charge_on_them_e": -0.03, "ωB97M-V_chemical_potential_less_that_with_no_outer_waters_kJ_per_mol": 13.1}, {"hydrogen_bonds_given_to_the_outer_waters": 1, "hydrogen_bonds_taken_from_them": 2, "ωB97M-V_charge_on_them_e": 0.03, "ωB97M-V_chemical_potential_less_that_with_no_outer_waters_kJ_per_mol": 9.5}]}, {"species": "[Mo(C₂H₃O₂)(OH)₃(H₂O)₂]", "spin": "triplet", "spins_tried": ["triplet", "singlet"], "ωB97M-V_⟨S²⟩": 2.009, "coordination_number": 6, "shape": "distorted octahedral", "opposite_each_other": ["H₂O and OH", "H₂O and carboxyl O of C₂H₃O₂", "OH and OH"], "bonds_to_the_centre": [{"donor": "carboxyl O of C₂H₃O₂", "B3LYP-D4_lengths_Å": [2.064], "ωB97M-V_bond_orders": [0.48]}, {"donor": "OH", "B3LYP-D4_lengths_Å": [1.9, 1.957, 1.957], "ωB97M-V_bond_orders": [0.92, 0.74, 0.74]}, {"donor": "H₂O", "B3LYP-D4_lengths_Å": [2.198, 2.331], "ωB97M-V_bond_orders": [0.29, 0.21]}], "ωB97M-V_charges_e": {"Mo": 1.69, "C₂H₃O₂": -0.6, "H₂O, on average": 0.16, "OH, on average": -0.47}, "ωB97M-V_spin_on_the_centre": 1.9, "most_positive_proton": {"on": "O", "ωB97M-V_charge_e": 0.443, "B3LYP-D4_bond_length_Å": 0.973}, "ωB97M-V_levels_eV": {"highest filled": -8.526, "lowest empty": 0.521}, "ωB97M-V_dipole_D": 12.37, "ωB97M-V_SMD_solvation_energy_kJ_per_mol": -150.2, "B3LYP-D4_zero_point_energy_kJ_per_mol": 366.2, "symmetry_number": 1, "searched": {"relaxations by the learned potential": 352, "constitutions ranked by DFT": 39, "forms that DFT began to relax": 18}, "other_forms": [{"form": "[Mo(C₂H₃O₂)(OH)₃(H₂O)]", "spin": "triplet", "shape": "trigonal bipyramidal", "donors": {"carboxyl O of C₂H₃O₂": 1, "OH": 3, "H₂O": 1}, "free_energy_above_it_with_no_outer_waters_kJ_per_mol": {"ωB97M-V": 0.0, "PBE0-D3(BJ)": -5.8, "r²SCAN-D4": 0.5, "LC-ωPBE-D3(BJ)": -2.8}}, {"form": "[MoO(C₂H₃O₂)(OH)(H₂O)₃]", "spin": "singlet", "shape": "octahedral", "donors": {"carboxyl O of C₂H₃O₂": 1, "OH": 1, "H₂O": 3, "O": 1}, "free_energy_above_it_with_no_outer_waters_kJ_per_mol": {"ωB97M-V": 15.2, "PBE0-D3(BJ)": 36.2, "r²SCAN-D4": 50.3, "LC-ωPBE-D3(BJ)": 35.9}}], "B3LYP-D4_harmonic_wavenumbers_cm⁻¹": "16 48 53 70 82 117 148 151 169 181 187 204 215 236 250 266 286 310 347 359 388 457 538 543 567 579 612 657 662 668 726 734 748 938 1022 1045 1056 1330 1399 1408 1424 1560 1586 1604 3046 3127 3166 3326 3726 3745 3760 3762 3798 3827", "B3LYP-D4_atoms_Å": "Mo 0.000 0.000 0.000; O 0.598 -1.381 1.412; C 0.056 -2.494 1.801; C 0.825 -3.238 2.864; O -1.017 -2.931 1.345; H 0.915 -2.602 3.759; H 1.845 -3.441 2.504; H 0.327 -4.179 3.126; O 1.952 1.153 0.543; O -1.582 -0.965 -0.418; O -0.568 1.508 -1.495; O -0.613 1.263 1.364; O 1.279 -0.678 -1.317; H -0.726 2.409 -1.162; H -1.612 -1.787 0.137; H 0.031 1.603 -2.256; H 2.588 1.249 -0.185; H -0.390 1.047 2.284; H 1.923 -1.332 -0.999; H 1.819 2.044 0.907", "its_clusters_with_outer_waters": [{"hydrogen_bonds_given_to_the_outer_waters": 6, "hydrogen_bonds_taken_from_them": 6, "ωB97M-V_charge_on_them_e": 0.02, "B3LYP-D4_bonds_to_the_centre_Å": {"carboxyl O of C₂H₃O₂": [2.067], "OH": [1.905, 1.973, 1.975], "H₂O": [2.144, 2.321]}, "ωB97M-V_chemical_potential_less_that_with_no_outer_waters_kJ_per_mol": -5.1}], "the_first_cluster's_B3LYP-D4_atoms_Å": "Mo 0.000 0.000 0.000; O 0.643 -1.541 1.218; C 0.261 -2.769 1.348; C 1.007 -3.560 2.394; O -0.652 -3.283 0.670; H 0.897 -3.064 3.371; H 2.080 -3.564 2.149; H 0.635 -4.590 2.455; O 1.549 1.492 0.873; O -1.321 -1.134 -0.772; O -0.656 1.604 -1.263; O -0.994 0.792 1.512; O 1.523 -0.265 -1.227; H -0.565 2.569 -1.027; H -1.263 -2.045 -0.377; H -0.366 1.486 -2.199; H 2.113 1.862 0.147; H -0.671 0.495 2.398; H 2.260 -0.800 -0.847; H 1.085 2.261 1.287; O 0.336 0.618 -3.583; H 0.907 1.117 -4.187; H 0.941 0.166 -2.953; O -2.412 -0.303 -3.141; H -2.085 -0.698 -2.298; H -1.597 0.053 -3.539; O 0.329 0.209 3.919; H 1.205 -0.032 3.562; H 0.431 1.150 4.192; O -0.705 4.212 -0.726; H -1.602 4.347 -1.139; H -0.089 4.772 -1.222; O -3.927 1.682 -1.810; H -3.378 1.036 -2.312; H -3.797 1.448 -0.860; O -0.224 3.346 1.857; H -0.408 3.842 1.030; H -0.716 2.493 1.747; O 2.921 2.060 -1.401; H 2.442 1.214 -1.581; H 2.463 2.726 -1.937; O 2.990 -0.126 2.550; H 3.715 0.344 2.988; H 2.540 0.552 1.992; O -3.169 4.290 -1.797; H -3.431 3.332 -1.870; H -3.214 4.637 -2.701; O 3.590 -1.551 0.164; H 4.473 -1.300 -0.143; H 3.483 -1.096 1.030; O 0.526 2.943 4.488; H 1.438 3.227 4.652; H 0.319 3.261 3.581; O -3.622 1.123 0.896; H -3.942 1.882 1.406; H -2.675 1.014 1.167"}], "run_times": ["a search by a learned potential (OrbMol-v2, with a cheap continuum), with single points by B3LYP-D4 in C-PCM water in PySCF, 4 runs (3 to 15 atoms): 18 to 249 s each on 8 vCPUs (AMD EPYC).", "relaxation of the likeliest forms by B3LYP-D4 in C-PCM water, in PySCF, 6 runs (15 to 20 atoms): 93 to 888 s each on 8 vCPUs (AMD EPYC, Intel Xeon).", "a search by a learned potential (OrbMol-v2, with a cheap continuum), with single points and forces by B3LYP-D4 in C-PCM water in PySCF, 5 runs (15 to 20 atoms): 194 to 566 s each on 8 vCPUs (AMD EPYC, Intel Xeon).", "relaxation of the likeliest forms by B3LYP-D4 in C-PCM water, in PySCF, 2 runs (3 to 8 atoms): 17 to 38 s each on 4 vCPUs (AMD EPYC).", "vibrations by B3LYP-D4 in C-PCM water, in PySCF, 3 runs (3 to 12 atoms): 5 to 328 s each on 4 vCPUs (AMD EPYC, Intel Xeon).", "def2-TZVPD single points in PySCF, in four functionals in SMD water, and in ωB97M-V also in C-PCM and a vacuum, 19 runs (3 to 20 atoms): 11 to 728 s each on 4 vCPUs (AMD EPYC, Intel Xeon).", "vibrations by B3LYP-D4 in C-PCM water, in PySCF, 5 runs (12 to 20 atoms): 169 to 512 s each on 16 vCPUs (AMD EPYC, Intel Xeon).", "a search of outer waters by a learned potential (OrbMol-v2, with a cheap continuum), 8 runs (44 to 56 atoms): 441 to 1,148 s each on 32 vCPUs (AMD EPYC, Intel Xeon).", "relaxation with outer waters by B3LYP-D4 in C-PCM water, in PySCF, 13 runs (44 to 56 atoms): 288 to 2,470 s each on 16 vCPUs (AMD EPYC, Intel Xeon).", "a search of outer waters by a learned potential (OrbMol-v2, with a cheap continuum), with a closed-shell stand-in for the centre, 5 runs (48 to 56 atoms): 566 to 1,731 s each on 32 vCPUs (AMD EPYC, Intel Xeon).", "def2-TZVPD single points in PySCF, in three functionals in SMD water, 4 runs (48 to 51 atoms): 1,002 to 1,326 s each on 16 vCPUs (AMD EPYC, Intel Xeon).", "vibrations with outer waters by B3LYP-D4 in C-PCM water, in PySCF, 13 runs (44 to 56 atoms): 1,165 to 2,353 s each on 32 vCPUs (AMD EPYC, Intel Xeon).", "def2-TZVPD single points in PySCF, in three functionals in SMD water, 3 runs (44 atoms): 1,020 to 1,484 s each on 8 vCPUs (AMD EPYC, Intel Xeon).", "def2-TZVPD single points in PySCF, in three functionals in SMD water (56 atoms): 1,112 s on 32 vCPUs (AMD EPYC)."]}